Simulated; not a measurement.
{"layers_of": "CO", "formula": "CO", "series": "Only the coverage changes.", "face": "IrSi(011)", "about": "Part of a network of reactions for the thermal atomic layer deposition of IrSi on itself. The slab was cut from the crystal at rev-vdW-DF2's lattice (a = 5.556, b = 3.295, c = 6.265 Å), and is 7.4 Å thick, with its lowest 50% of atoms held and Si outermost. In rev-vdW-DF2 it had the lowest surface energy, by only 1 to 3%, of 38 endings of 9 low-index faces that aren't polar, each in its smallest cell, at chemical potentials midway between those of the film's equilibria with its two neighbouring solids. In rev-vdW-DF2's tests of this slab with Cl, CO and an adatom, a finer k-mesh than the energies' moved an energy of adsorption by up to 0.03 eV (1.6%), and more held layers by 0.07 eV (4.1%), where the percentages are of those energies' mean size.", "method": "Plane-wave PAW DFT in our DFT code. rev-vdW-DF2 made the structures and vibrations, from starts that learned potentials proposed, and r²SCAN+rVV10, optB88-vdW and RPBE are single points on those structures. optB88-vdW is close kin to rev-vdW-DF2, so their agreement shows little. RPBE has no dispersion, so it binds large fragments too weakly, to the slab and to each other. A star marks what is adsorbed. Energies are electronic, with no zero-point energy unless they say so. PET-MAD ran with D3 dispersion. The slab is Ir48Si48, with its lowest 48 atoms held, in a cell of 1.57 nm² by 25 Å, with a dipole correction. Its k-mesh is 2×2 shifted for structures and 2×2 shifted for energies, which are extrapolated from a Gaussian smearing of 0.2 eV. Each energy had a search for lower electronic states. rev-vdW-DF2's also tested for a magnet, and the other methods have spin only where it found one. Each layer is the lowest that was found with every copy whole and touching the slab, and with no atom of the slab over about 1.8 Å from its site. It has to repeat with the cell, so an order that doesn't fit is missed. Copies may not come within bonding distance, of about 1.25 single bonds, except by metal, Si or B atoms, or as bare P. Nothing here tests a layer against breaking up, or against a compound of the film.", "known_errors": ["Against 9 binding energies of H, O and small molecules on Ru, Rh and Ir, derived from measurements, the mean absolute error was 0.33 eV (29% of the mean size) in rev-vdW-DF2, 0.49 (43%) in r²SCAN+rVV10, 0.33 (29%) in optB88-vdW and 0.29 (25%) in RPBE. In rev-vdW-DF2, all of them were too strong. RPBE's error is mostly that of NH₃ and two alkanes, which it binds too weakly or not at all. In rev-vdW-DF2, 7 differences between them of over 0.2 eV (0.61 on average) were 25% off, and 100% had the right sign. So rev-vdW-DF2 missed our pass mark (0.2 eV and 25%, with differences under 50% off and 85% right in sign). Trends between faces are barely tested. No measured case had a halogen, a precursor or a large ligand, or was on Mo or a compound.", "Against the 7 densest layers seen in vacuum on Ru and Rh, the mean absolute error was 0.10 of a layer (17% of the mean size) in rev-vdW-DF2, 0.14 (23%) in r²SCAN+rVV10, 0.10 (17%) in optB88-vdW and 0.08 (14%) in RPBE. Ours end where one more molecule binds by under 30 kT, partly at assumed temperatures, and Cl's and Br's were 56% and 31% too dense in rev-vdW-DF2, though slow sticking may limit the measured ones. Against 2 measured falls of binding with coverage on Ru, the mean absolute error was 0.18 eV (41% of the mean size) in rev-vdW-DF2, 0.15 (34%) in r²SCAN+rVV10, 0.18 (40%) in optB88-vdW and 0.07 (16%) in RPBE. So rev-vdW-DF2 met our pass mark (20% in the layers, and 0.2 eV and 50% in the falls). No measured case was of a large ligand, or on Mo or a compound.", "For 42 random fragments and faces, a search twice as long from another seed differed by 0.010 eV a copy on average over 216 counts (4% of their mean change with coverage), and 0.24 at worst, where no atom of the slab had moved by over 0.8 Å. Where one had, it was 0.037 eV a copy on average over 69 counts (11% of their mean change with coverage), and 0.23 at worst.", "In 54 random cases with no spin in the narrower cells, VASP's r²SCAN+rVV10 gave the changes in a copy's mean energy with coverage within 0.011 eV of this program's on average (2.4% of their mean size), and 0.05 eV at worst."], "search": "At each count the learned potential PET-MAD began 64 to 112 relaxations, of ordered and random arrangements and of changes to the lowest. Another learned potential also ranked the lowest, with short anneals. DFT relaxed up to 4 of each count, and a lower one may exist.", "reaction": "CO(g) → CO*", "how_to_read": "A further copy's energy is the mean for those added since the row before. Structures have z from the clean slab's highest atom. Only the last listed copy vibrates, with everything else still, and it needn't be a typical one.", "clean_face_in_rev-vdW-DF2": {"sides_Å": [[13.18, 0.0], [-5.57, 11.94]], "repeats_of_its_smallest_cell": 4, "work_function_eV": 4.95, "highest_atoms_Å": "Si 3.93 8.14 -1.54; Si -0.75 11.13 -1.54; Si 8.62 5.16 -1.54; Si 0.13 2.17 -1.54; Si 5.28 11.49 -1.54; Si 6.16 2.53 -1.54; Si -3.21 8.50 -1.54; Si 1.47 5.52 -1.54; Ir 6.87 0.32 -0.82; Ir 2.18 3.30 -0.82; Ir 5.99 9.27 -0.82; Ir -2.50 6.29 -0.82; Ir 1.63 7.85 -0.82; Ir -3.06 10.84 -0.82; Ir 6.31 4.87 -0.82; Ir 11.00 1.88 -0.82; Ir 7.51 11.87 -0.60; Ir 8.39 2.92 -0.60; Ir -0.98 8.88 -0.60; Ir 3.71 5.90 -0.60; Ir 3.34 10.33 -0.60; Ir 4.22 1.38 -0.60; Ir 8.02 7.35 -0.60; Ir -0.47 4.36 -0.60; Si 1.00 10.04 0.00; Si 1.89 1.09 0.00; Si 5.69 7.06 0.00; Si 10.38 4.07 0.00; Si 9.12 0.68 0.00; Si 4.43 3.66 0.00; Si 8.24 9.63 0.00; Si -0.25 6.65 0.00"}, "layers": [{"copies": 1, "per_nm²": 0.6, "each_further_copy_eV": {"rev-vdW-DF2": -1.51, "r²SCAN+rVV10": -1.62, "optB88-vdW": -1.44, "RPBE": -1.08, "range": "0.54 eV, 38% of their mean size (0.18 eV without RPBE)", "signs": "agree"}, "in_rev-vdW-DF2": {"copies_by_their_bonds": {"C to 2 Ir": 1}, "bonds_to_the_slab_Å": {"C–Ir": "2.01 to 2.07"}, "mean_bader_charge_e": -0.25, "work_function_eV": 5.11, "largest_move_of_a_slab_atom_Å": 0.31, "the_last_copy's_wavenumbers_cm-1": "70 201 375 399 444 1818", "structure_Å": "C 4.73 9.75 1.06; O 4.74 9.75 2.24"}}, {"copies": 4, "per_nm²": 2.5, "each_further_copy_eV": {"rev-vdW-DF2": -1.42, "r²SCAN+rVV10": -1.55, "optB88-vdW": -1.38, "RPBE": -1.06, "range": "0.49 eV, 36% of their mean size (0.17 eV without RPBE)", "signs": "agree"}, "mean_of_all_copies_eV": {"rev-vdW-DF2": -1.44, "r²SCAN+rVV10": -1.57, "optB88-vdW": -1.39, "RPBE": -1.07}, "in_rev-vdW-DF2": {"copies_by_their_bonds": {"C to 1 Ir": 4}, "bonds_to_the_slab_Å": {"C–Ir": "1.89"}, "to_the_nearest_other_copy_Å": "3.51 to 3.63", "mean_bader_charge_e": -0.17, "work_function_eV": 5.21, "largest_move_of_a_slab_atom_Å": 0.41, "the_last_copy's_wavenumbers_cm-1": "66 76 392 437 449 1990", "structure_Å": "C 3.84 9.61 1.50; O 4.15 9.25 2.56; C 7.53 3.15 1.45; O 7.09 3.32 2.50; C 4.75 0.65 1.48; O 5.06 0.31 2.54; C 2.89 6.05 1.49; O 2.46 6.18 2.55"}}, {"copies": 8, "per_nm²": 5.1, "each_further_copy_eV": {"rev-vdW-DF2": -1.43, "r²SCAN+rVV10": -1.55, "optB88-vdW": -1.4, "RPBE": -1.03, "range": "0.52 eV, 38% of their mean size (0.15 eV without RPBE)", "signs": "agree"}, "mean_of_all_copies_eV": {"rev-vdW-DF2": -1.44, "r²SCAN+rVV10": -1.56, "optB88-vdW": -1.4, "RPBE": -1.05}, "in_rev-vdW-DF2": {"copies_by_their_bonds": {"C to 1 Ir": 8}, "bonds_to_the_slab_Å": {"C–Ir": "1.89"}, "to_the_nearest_other_copy_Å": "3.54", "mean_bader_charge_e": -0.17, "work_function_eV": 5.43, "largest_move_of_a_slab_atom_Å": 0.4, "the_last_copy's_wavenumbers_cm-1": "70 79 384 444 452 1983", "structure_Å": "C 3.87 9.59 1.47; O 4.19 9.22 2.52; C 7.50 3.08 1.47; O 7.03 3.22 2.52; C 4.75 0.63 1.47; O 5.07 0.27 2.52; C 2.81 6.06 1.47; O 2.34 6.20 2.52; C -1.88 9.05 1.47; O -2.34 9.19 2.52; C 8.55 6.60 1.47; O 8.87 6.24 2.52; C 0.06 3.62 1.47; O 0.38 3.25 2.52; C 12.18 0.09 1.47; O 11.72 0.23 2.52"}}, {"copies": 10, "per_nm²": 6.4, "each_further_copy_eV": {"rev-vdW-DF2": -0.65, "r²SCAN+rVV10": -0.77, "optB88-vdW": -0.64, "RPBE": -0.19, "range": "0.58 eV, 103% of their mean size (0.13 eV without RPBE)", "signs": "agree"}, "mean_of_all_copies_eV": {"rev-vdW-DF2": -1.28, "r²SCAN+rVV10": -1.4, "optB88-vdW": -1.25, "RPBE": -0.88}, "in_rev-vdW-DF2": {"copies_by_their_bonds": {"C to 1 Ir": 8, "C to 1 Si": 2}, "bonds_to_the_slab_Å": {"C–Ir": "1.88 to 1.89", "C–Si": "1.89"}, "to_the_nearest_other_copy_Å": "3.02 to 3.61", "mean_bader_charge_e": -0.22, "work_function_eV": 5.33, "largest_move_of_a_slab_atom_Å": 0.41, "the_last_copy_is_bonded": "C to 1 Ir", "the_last_copy's_wavenumbers_cm-1": "63 99 397 437 456 1972", "structure_Å": "C 4.37 3.69 2.03; O 4.30 3.73 3.17; C 8.55 6.59 1.48; O 8.87 6.22 2.53; C 7.62 3.01 1.52; O 7.28 3.12 2.62; C -1.86 9.07 1.49; O -2.31 9.22 2.54; C 4.88 0.64 1.31; O 5.23 0.34 2.37; C 3.86 9.58 1.47; O 4.19 9.23 2.52; C 1.99 1.11 2.04; O 2.11 1.14 3.17; C 12.18 0.09 1.41; O 11.75 0.24 2.47; C 2.75 6.17 1.37; O 2.30 6.33 2.42; C -0.06 3.72 1.54; O 0.18 3.47 2.64"}}, {"copies": 12, "per_nm²": 7.6, "each_further_copy_eV": {"rev-vdW-DF2": -0.68, "r²SCAN+rVV10": -0.79, "optB88-vdW": -0.68, "RPBE": -0.2, "range": "0.59 eV, 100% of their mean size (0.11 eV without RPBE)", "signs": "agree"}, "mean_of_all_copies_eV": {"rev-vdW-DF2": -1.18, "r²SCAN+rVV10": -1.3, "optB88-vdW": -1.15, "RPBE": -0.76}, "in_rev-vdW-DF2": {"copies_by_their_bonds": {"C to 1 Ir": 8, "C to 1 Si": 4}, "bonds_to_the_slab_Å": {"C–Ir": "1.88 to 1.89", "C–Si": "1.89"}, "to_the_nearest_other_copy_Å": "3.03 to 3.04", "mean_bader_charge_e": -0.26, "work_function_eV": 5.26, "largest_move_of_a_slab_atom_Å": 0.39, "the_last_copy_is_bonded": "C to 1 Si", "the_last_copy's_wavenumbers_cm-1": "52 83 316 331 375 1993", "structure_Å": "C 7.63 3.03 1.53; O 7.29 3.18 2.63; C 2.75 6.17 1.31; O 2.34 6.36 2.38; C 12.13 0.20 1.31; O 11.71 0.39 2.38; C -1.74 9.01 1.53; O -2.08 9.15 2.63; C 4.36 3.71 2.03; O 4.31 3.80 3.17; C 1.96 1.05 2.03; O 2.05 1.04 3.17; C -5.01 9.67 2.03; O -5.08 9.75 3.17; C -0.04 3.72 1.53; O 0.22 3.47 2.63; C 4.87 0.63 1.31; O 5.22 0.33 2.38; C 3.76 9.69 1.53; O 4.03 9.45 2.63; C 8.68 6.60 1.31; O 9.02 6.30 2.38; C 5.76 7.02 2.03; O 5.87 7.02 3.17"}}, {"copies": 16, "per_nm²": 10.2, "each_further_copy_eV": {"rev-vdW-DF2": -0.83, "r²SCAN+rVV10": -0.93, "optB88-vdW": -0.83, "RPBE": -0.25, "range": "0.68 eV, 96% of their mean size (0.10 eV without RPBE)", "signs": "agree"}, "mean_of_all_copies_eV": {"rev-vdW-DF2": -1.09, "r²SCAN+rVV10": -1.21, "optB88-vdW": -1.07, "RPBE": -0.63}, "in_rev-vdW-DF2": {"copies_by_their_bonds": {"C to 1 Si": 8, "C to 2 Ir": 4, "C to 1 Ir": 4}, "bonds_to_the_slab_Å": {"C–Ir": "1.89 to 2.09", "C–Si": "1.88 to 1.91"}, "to_the_nearest_other_copy_Å": "3.00 to 3.04", "mean_bader_charge_e": -0.31, "work_function_eV": 5.15, "largest_move_of_a_slab_atom_Å": 0.29, "the_last_copy_is_bonded": "C to 1 Si", "the_last_copy's_wavenumbers_cm-1": "66 83 296 326 362 2025", "structure_Å": "C 1.24 10.03 2.04; O 1.51 9.98 3.15; C 4.67 9.73 0.97; O 4.67 9.80 2.15; C 7.62 3.20 1.40; O 7.30 3.43 2.50; C 11.97 0.89 0.97; O 12.03 0.91 2.15; C 4.80 0.80 1.40; O 5.15 0.60 2.50; C 10.61 4.06 2.04; O 10.89 4.01 3.15; C 8.12 9.84 2.04; O 7.96 10.07 3.15; C 2.60 6.86 0.97; O 2.66 6.88 2.15; C 4.32 3.87 2.04; O 4.16 4.10 3.15; C 1.86 0.90 2.04; O 1.92 0.84 3.18; C 5.66 6.87 2.04; O 5.72 6.81 3.18; C -0.41 6.54 2.04; O -0.50 6.57 3.18; C 8.61 6.77 1.40; O 8.95 6.57 2.50; C -1.75 9.17 1.40; O -2.07 9.40 2.50; C 0.87 3.76 0.97; O 0.87 3.83 2.15; C 8.96 0.57 2.04; O 8.88 0.60 3.18"}}, {"copies": 20, "per_nm²": 12.7, "each_further_copy_eV": {"rev-vdW-DF2": 0.24, "r²SCAN+rVV10": 0.15, "optB88-vdW": 0.29, "RPBE": 1.12, "range": "0.97 eV, 216% of their mean size (0.14 eV without RPBE)", "signs": "agree"}, "mean_of_all_copies_eV": {"rev-vdW-DF2": -0.83, "r²SCAN+rVV10": -0.94, "optB88-vdW": -0.8, "RPBE": -0.28}, "in_rev-vdW-DF2": {"copies_by_their_bonds": {"C to 1 Ir": 8, "C to 1 Si": 8, "C to 2 Ir": 4}, "bonds_to_the_slab_Å": {"C–Ir": "1.86 to 2.08", "C–Si": "1.88 to 1.94"}, "to_the_nearest_other_copy_Å": "2.54 to 2.74", "mean_bader_charge_e": -0.29, "work_function_eV": 4.99, "largest_move_of_a_slab_atom_Å": 0.52, "the_last_copy_is_bonded": "C to 1 Si", "the_last_copy's_wavenumbers_cm-1": "108 154 293 338 381 1984", "structure_Å": "C 8.09 2.78 1.65; O 7.90 2.69 2.79; C -2.63 10.80 1.51; O -2.60 10.82 2.67; C 9.21 0.39 2.07; O 9.24 0.17 3.19; C 2.37 1.53 2.09; O 2.71 1.66 3.17; C 7.13 5.19 1.39; O 7.52 5.33 2.48; C -1.02 8.77 1.71; O -0.97 8.70 2.87; C 2.33 8.02 1.42; O 2.60 8.11 2.55; C 3.25 5.60 1.58; O 2.93 5.42 2.68; C 0.92 3.75 0.87; O 0.85 3.56 2.05; C 4.89 9.91 0.92; O 5.04 9.98 2.10; C 11.47 1.98 1.48; O 11.55 2.07 2.64; C 7.47 11.85 1.73; O 7.54 11.84 2.88; C 9.60 7.05 0.86; O 9.73 7.28 2.02; C 5.62 7.31 2.08; O 5.44 7.29 3.21; C -0.08 6.27 1.98; O -0.02 5.98 3.09; C 8.10 9.24 2.03; O 7.81 9.02 3.12; C 10.52 4.54 2.08; O 10.52 4.75 3.21; C 5.66 0.90 0.88; O 5.64 0.90 2.07; C 1.27 10.46 2.12; O 1.35 10.58 3.26; C 4.81 3.50 2.00; O 5.04 3.48 3.12"}}, {"copies": 22, "per_nm²": 14.0, "mean_of_all_copies_eV": {"rev-vdW-DF2": -0.67, "r²SCAN+rVV10": -0.77, "optB88-vdW": -0.65, "RPBE": -0.08}, "in_rev-vdW-DF2": {"copies_by_their_bonds": {"C to 1 Si": 8, "C to 1 Ir": 6, "C to 2 Ir": 4, "C to 1 Ir and 1 Si": 2, "C to 2 Ir and 1 Si": 2}, "bonds_to_the_slab_Å": {"C–Ir": "1.87 to 2.23", "C–Si": "1.91 to 2.35"}, "to_the_nearest_other_copy_Å": "2.31 to 2.70", "mean_bader_charge_e": -0.33, "work_function_eV": 5.05, "largest_move_of_a_slab_atom_Å": 1.1, "the_last_copy_is_bonded": "C to 2 Ir and 1 Si", "the_last_copy's_wavenumbers_cm-1": "188 261 344 392 492 1713", "structure_Å": "C 10.24 6.46 1.41; O 10.11 6.47 2.56; C 6.44 0.49 1.41; O 6.31 0.50 2.56; C 5.27 4.68 2.68; O 5.07 4.76 3.80; C 9.07 10.65 2.68; O 8.88 10.73 3.80; C 3.59 9.95 1.61; O 3.62 9.85 2.76; C -0.22 3.97 1.61; O -0.19 3.88 2.76; C -1.60 8.90 1.49; O -1.95 8.91 2.60; C 7.77 2.93 1.49; O 7.42 2.94 2.60; C -0.03 6.72 2.13; O -0.05 6.69 3.27; C 9.34 0.75 2.13; O 9.32 0.72 3.27; C 8.19 8.39 1.31; O 7.87 8.12 2.46; C 4.39 2.41 1.31; O 4.07 2.15 2.46; C 1.81 1.66 2.28; O 1.44 1.67 3.36; C 5.62 7.63 2.28; O 5.25 7.64 3.36; C 10.27 3.81 2.11; O 10.14 3.62 3.23; C 0.90 9.78 2.11; O 0.77 9.59 3.23; C 2.67 7.14 1.02; O 2.59 7.30 2.20; C 12.04 1.17 1.02; O 11.96 1.33 2.20; C 7.36 5.75 0.79; O 7.53 5.50 1.95; C -2.01 11.72 0.79; O -1.85 11.47 1.95; C 6.47 10.41 0.95; O 6.15 10.46 2.10; C 2.66 4.45 0.95; O 2.35 4.49 2.10"}}, {"copies": 24, "per_nm²": 15.3, "mean_of_all_copies_eV": {"rev-vdW-DF2": -0.4, "r²SCAN+rVV10": -0.48, "optB88-vdW": -0.36, "RPBE": 0.23}, "in_rev-vdW-DF2": {"copies_by_their_bonds": {"C to 1 Si": 8, "C to 1 Ir and 1 Si": 8, "C to 2 Ir": 8}, "bonds_to_the_slab_Å": {"C–Ir": "1.99 to 2.06", "C–Si": "1.89 to 2.04"}, "to_the_nearest_other_copy_Å": "2.21 to 2.42", "mean_bader_charge_e": -0.47, "work_function_eV": 5.26, "largest_move_of_a_slab_atom_Å": 0.9, "the_last_copy_is_bonded": "C to 2 Ir", "the_last_copy's_wavenumbers_cm-1": "180 307 410 464 613 1622", "structure_Å": "C 0.90 7.08 2.62; O 1.08 6.86 3.72; C 5.59 4.09 2.62; O 5.77 3.88 3.72; C 10.27 1.11 2.62; O 10.45 0.89 3.72; C -3.78 10.06 2.62; O -3.61 9.85 3.72; C 4.34 2.09 1.27; O 4.15 1.82 2.45; C 3.46 11.05 1.27; O 3.27 10.77 2.45; C 8.14 8.06 1.27; O 7.96 7.79 2.45; C -0.35 5.08 1.27; O -0.53 4.80 2.45; C 5.59 8.29 2.62; O 5.32 8.36 3.72; C 10.28 5.30 2.62; O 10.01 5.37 3.72; C 1.79 2.32 2.62; O 1.52 2.39 3.72; C 0.90 11.27 2.62; O 0.63 11.34 3.72; C 4.31 6.31 1.27; O 4.14 6.02 2.45; C 8.99 3.32 1.27; O 8.82 3.04 2.45; C 0.50 0.34 1.27; O 0.33 0.05 2.45; C -0.38 9.29 1.27; O -0.55 9.01 2.45; C 7.18 5.53 0.69; O 7.30 5.27 1.87; C -1.31 2.55 0.69; O -1.19 2.28 1.87; C -2.19 11.50 0.69; O -2.08 11.24 1.87; C 2.49 8.52 0.69; O 2.61 8.25 1.87; C 7.11 1.38 0.69; O 6.82 1.38 1.87; C 6.22 10.34 0.69; O 5.93 10.33 1.87; C -2.27 7.35 0.69; O -2.55 7.35 1.87; C 2.42 4.37 0.69; O 2.13 4.36 1.87"}}], "denser_layers": "With 25 copies PET-MAD's relaxations left no such layer: two copies came within bonding distance (32 starts). DFT didn't try that count. Beyond 20 in the cell further copies are unbound against CO(g) in every method, so those rows are forced packings. A real layer may saturate well before that, or take up more by rebuilding the face further.", "unevenness": "In rev-vdW-DF2 these counts lie above patches of a thinner and a denser layer: 10 (0.20 eV a cell), 12 (0.34 eV a cell). Either the copies gather into islands, or the denser layer rebuilds the face, or the cell or the search missed a lower arrangement.", "lower_structures": ["In rev-vdW-DF2, with 24 in the cell, a start in which a copy rose out of contact with the slab ended 2.43 eV a cell lower, so that layer is at best metastable."], "whether_the_methods_agree_on_further_copies": {"margin_eV": 0.05, "on_each_member's_sign": {"agree": 7, "disagree": 0}, "on_each_pair's_order": {"agree": 16, "disagree": 0, "too_close_to_tell": 5}}, "doubts": ["Some of these results are doubtful; see the notes after them."], "notes_on_the_results": {"doubts": ["With 22, 24 in the cell, atoms of the slab move by up to 1.1 Å, which the listed structures don't show. So those energies include a lifting of atoms or a rebuilding of the face, which wasn't searched for itself. They can lie several eV a cell above the lowest, so no further copy's energy is listed between such a row and the next."]}, "run_times": ["a search for a fragment's layers with the learned potential PET-MAD (152 atoms): 6,622 s on 16 vCPUs (AMD EPYC).", "anneals by molecular dynamics, and relaxations with a learned potential, and not DFT, 9 runs (98 to 144 atoms): 107 to 150 s each on one shared H100.", "relaxations with a learned potential, and not DFT, 9 runs (98 to 144 atoms): 1 to 5 s each on one shared H100.", "rev-vdW-DF2 relaxation of a slab in our DFT code, 34 runs (96 to 144 atoms): 55 to 740 s each on 16 vCPUs (AMD EPYC).", "rev-vdW-DF2 single point on a slab in our DFT code, with a search for lower electronic states, 11 runs (96 to 144 atoms): 29 to 654 s each on 16 vCPUs (AMD EPYC).", "r²SCAN+rVV10 single point on a slab in our DFT code, with a search for lower electronic states, 10 runs (96 to 144 atoms): 116 to 284 s each on 16 vCPUs (AMD EPYC).", "optB88-vdW single point on a slab in our DFT code, with a search for lower electronic states, 10 runs (96 to 144 atoms): 31 to 87 s each on 16 vCPUs (AMD EPYC).", "RPBE single point on a slab in our DFT code, with a search for lower electronic states, 10 runs (96 to 144 atoms): 21 to 80 s each on 16 vCPUs (AMD EPYC).", "rev-vdW-DF2 force constants of an adsorbate by finite differences in our DFT code, 9 runs (98 to 144 atoms): 328 to 595 s each on 16 vCPUs (AMD EPYC)."]}